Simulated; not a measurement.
{"series": "the step X–H → bare X + H on a nearby anion (X is the site's own atom), at the dangling bonds in a stack of Al₂O₃ on In₀.₅Ga₀.₅As(110)", "what_changes": "the site", "about": "These values are gathered from the members' own records, and the series may have further members that aren't given here. A pair of members is compared in the methods that have both. The methods disagree on it if two put it in opposite orders, each by more than any stated margin, and it's otherwise too close to tell if one is within that margin. Signs are counted likewise. A percentage is null where the mean size is within the margin. Agreement between methods doesn't show that they're right.", "quantities": [{"quantity": "the barrier from the start, in eV", "methods_and_checks": ["Plane-wave PAW DFT, with waves that fade out about a cutoff of 510 eV and end at 561, the one k-point (¼, ¼, ¼) and 0.01 eV of Gaussian smearing. A learned potential proposed each route, and r²SCAN and HSE06 each relaxed its ends and its elastic band, unless a member's note says otherwise. The other hybrids are single points on HSE06's path, and the other functionals on r²SCAN's. Each member has its own lowest route, so the partner atoms can differ, as well as what the series changes. A route has a start and an end. Each is this route's own local minimum, with the reactants or the products side by side, and their lowest form can lie well under it. Against 10 measured activation energies of H₂'s reaction with dangling bonds and of the H's loss, with zero-point terms, HSE06 was 0.35 eV off on average (16% of their size). That missed our marks, but beat predicting no change between like cases. The others' mean misses were: HISS 0.36 eV (17%), r²SCAN 0.39 eV (18%). At the Si and Ge of a channel, its barriers counted from H₂ in the gas were on average 0.33 eV too low (21%), and its energies to free an H atom 0.48 eV too high (18%). Some of the measured barriers count from H₂ dissolved in the oxide, which could move that first error by 0.1 eV (6%) either way. Those are all in Si, SiGe, SiC or SiO₂, and no other material's, passivant's or step's energy was checked. On Al₂O₃ on In₀.₅Ga₀.₅As(110): Its faces' As was allowed to bond to the film's metal but not to O, which sets a large dipole. Six As and two Ga atoms there are threefold. In HSE06 the film's bands, and probably its defects' levels with them, lie 1.5 eV lower against the channel than on a cation-terminated (001) face, and the barrier for electrons is 1.2 eV in place of 2.8. Measured barriers are nearer the latter."], "members": [{"member": "a dangling bond on As, backed by two Ga and one In, at H120, 1.1 Å into the In₀.₅Ga₀.₅As from interface 2, the lower (110) face of In₀.₅Ga₀.₅As under Al₂O₃", "note": "In HSE06 and r²SCAN the program warned that an end may lie above its minimum, which would make the barrier from it too low. In HSE06 the path from the end has to climb at least 1.22 eV out of a well past the top, which is more than its barrier. So no rate is given that way. In HSE06 the path passes a well of at least 1.22 eV, so it is more than one step, and only one of its tops was climbed. In HSE06 the path dips at least 0.42 eV under its start on that side of the top, so the barrier from that dip is higher. In r²SCAN the path from the end has to climb at least 1.08 eV out of a well past the top, which is more than its barrier. So no rate is given that way. In r²SCAN the path passes a well of at least 1.08 eV, so it is more than one step, and only one of its tops was climbed. In r²SCAN the path dips at least 0.41 eV under its start on that side of the top, so the barrier from that dip is higher.", "HSE06": 0.91, "HISS": 0.95, "r²SCAN": 0.89, "RPBE": 0.96}, {"member": "a dangling bond on Ga, backed by three As, at H110, 1.2 Å into the In₀.₅Ga₀.₅As from interface 1, the upper (110) face of In₀.₅Ga₀.₅As under Al₂O₃", "HSE06": 2.51, "HISS": 2.83, "r²SCAN": 2.49, "RPBE": 2.16}], "agreement": {"margin": 0.05, "all methods": {"on_each_member's_sign": {"agree": 2, "disagree": 0}, "on_each_pair's_order": {"agree": 1, "disagree": 0}}, "HISS against HSE06": {"on_each_member's_sign": {"agree": 2, "disagree": 0}, "on_each_pair's_order": {"agree": 1, "disagree": 0}, "mean_difference": 0.18, "mean_absolute_difference_as_percent_of_the_mean_size": 10.5, "mean_absolute_difference_in_changes_between_members_as_percent_of_their_mean_size": 17.5}, "r²SCAN against HSE06": {"on_each_member's_sign": {"agree": 2, "disagree": 0}, "on_each_pair's_order": {"agree": 1, "disagree": 0}, "mean_difference": -0.02, "mean_absolute_difference_as_percent_of_the_mean_size": 1.2, "mean_absolute_difference_in_changes_between_members_as_percent_of_their_mean_size": 0.0}, "RPBE against HSE06": {"on_each_member's_sign": {"agree": 2, "disagree": 0}, "on_each_pair's_order": {"agree": 1, "disagree": 0}, "mean_difference": -0.15, "mean_absolute_difference_as_percent_of_the_mean_size": 11.7, "mean_absolute_difference_in_changes_between_members_as_percent_of_their_mean_size": 25.0}}}, {"quantity": "the reverse barrier, in eV", "methods_and_checks": ["Plane-wave PAW DFT, with waves that fade out about a cutoff of 510 eV and end at 561, the one k-point (¼, ¼, ¼) and 0.01 eV of Gaussian smearing. A learned potential proposed each route, and r²SCAN and HSE06 each relaxed its ends and its elastic band, unless a member's note says otherwise. The other hybrids are single points on HSE06's path, and the other functionals on r²SCAN's. Each member has its own lowest route, so the partner atoms can differ, as well as what the series changes. A route has a start and an end. Each is this route's own local minimum, with the reactants or the products side by side, and their lowest form can lie well under it. Against 10 measured activation energies of H₂'s reaction with dangling bonds and of the H's loss, with zero-point terms, HSE06 was 0.35 eV off on average (16% of their size). That missed our marks, but beat predicting no change between like cases. The others' mean misses were: HISS 0.36 eV (17%), r²SCAN 0.39 eV (18%). At the Si and Ge of a channel, its barriers counted from H₂ in the gas were on average 0.33 eV too low (21%), and its energies to free an H atom 0.48 eV too high (18%). Some of the measured barriers count from H₂ dissolved in the oxide, which could move that first error by 0.1 eV (6%) either way. Those are all in Si, SiGe, SiC or SiO₂, and no other material's, passivant's or step's energy was checked. On Al₂O₃ on In₀.₅Ga₀.₅As(110): Its faces' As was allowed to bond to the film's metal but not to O, which sets a large dipole. Six As and two Ga atoms there are threefold. In HSE06 the film's bands, and probably its defects' levels with them, lie 1.5 eV lower against the channel than on a cation-terminated (001) face, and the barrier for electrons is 1.2 eV in place of 2.8. Measured barriers are nearer the latter."], "members": [{"member": "a dangling bond on As, backed by two Ga and one In, at H120, 1.1 Å into the In₀.₅Ga₀.₅As from interface 2, the lower (110) face of In₀.₅Ga₀.₅As under Al₂O₃", "note": "In HSE06 and r²SCAN the program warned that an end may lie above its minimum, which would make the barrier from it too low. In HSE06 the path from the end has to climb at least 1.22 eV out of a well past the top, which is more than its barrier. So no rate is given that way. In HSE06 the path passes a well of at least 1.22 eV, so it is more than one step, and only one of its tops was climbed. In HSE06 the path dips at least 0.42 eV under its start on that side of the top, so the barrier from that dip is higher. In r²SCAN the path from the end has to climb at least 1.08 eV out of a well past the top, which is more than its barrier. So no rate is given that way. In r²SCAN the path passes a well of at least 1.08 eV, so it is more than one step, and only one of its tops was climbed. In r²SCAN the path dips at least 0.41 eV under its start on that side of the top, so the barrier from that dip is higher.", "HSE06": 0.84, "HISS": 0.94, "r²SCAN": 0.72, "RPBE": 0.63}, {"member": "a dangling bond on Ga, backed by three As, at H110, 1.2 Å into the In₀.₅Ga₀.₅As from interface 1, the upper (110) face of In₀.₅Ga₀.₅As under Al₂O₃", "HSE06": 0.93, "HISS": 1.04, "r²SCAN": 0.8, "RPBE": 0.73}], "agreement": {"margin": 0.05, "all methods": {"on_each_member's_sign": {"agree": 2, "disagree": 0}, "on_each_pair's_order": {"agree": 1, "disagree": 0}}, "HISS against HSE06": {"on_each_member's_sign": {"agree": 2, "disagree": 0}, "on_each_pair's_order": {"agree": 1, "disagree": 0}, "mean_difference": 0.105, "mean_absolute_difference_as_percent_of_the_mean_size": 11.9, "mean_absolute_difference_in_changes_between_members_as_percent_of_their_mean_size": 11.1}, "r²SCAN against HSE06": {"on_each_member's_sign": {"agree": 2, "disagree": 0}, "on_each_pair's_order": {"agree": 1, "disagree": 0}, "mean_difference": -0.125, "mean_absolute_difference_as_percent_of_the_mean_size": 14.1, "mean_absolute_difference_in_changes_between_members_as_percent_of_their_mean_size": 11.1}, "RPBE against HSE06": {"on_each_member's_sign": {"agree": 2, "disagree": 0}, "on_each_pair's_order": {"agree": 1, "disagree": 0}, "mean_difference": -0.205, "mean_absolute_difference_as_percent_of_the_mean_size": 23.2, "mean_absolute_difference_in_changes_between_members_as_percent_of_their_mean_size": 11.1}}}, {"quantity": "the reaction energy, in eV", "methods_and_checks": ["Plane-wave PAW DFT, with waves that fade out about a cutoff of 510 eV and end at 561, the one k-point (¼, ¼, ¼) and 0.01 eV of Gaussian smearing. A learned potential proposed each route, and r²SCAN and HSE06 each relaxed its ends and its elastic band, unless a member's note says otherwise. The other hybrids are single points on HSE06's path, and the other functionals on r²SCAN's. Each member has its own lowest route, so the partner atoms can differ, as well as what the series changes. A route has a start and an end. Each is this route's own local minimum, with the reactants or the products side by side, and their lowest form can lie well under it. Against 10 measured activation energies of H₂'s reaction with dangling bonds and of the H's loss, with zero-point terms, HSE06 was 0.35 eV off on average (16% of their size). That missed our marks, but beat predicting no change between like cases. The others' mean misses were: HISS 0.36 eV (17%), r²SCAN 0.39 eV (18%). At the Si and Ge of a channel, its barriers counted from H₂ in the gas were on average 0.33 eV too low (21%), and its energies to free an H atom 0.48 eV too high (18%). Some of the measured barriers count from H₂ dissolved in the oxide, which could move that first error by 0.1 eV (6%) either way. Those are all in Si, SiGe, SiC or SiO₂, and no other material's, passivant's or step's energy was checked. On Al₂O₃ on In₀.₅Ga₀.₅As(110): Its faces' As was allowed to bond to the film's metal but not to O, which sets a large dipole. Six As and two Ga atoms there are threefold. In HSE06 the film's bands, and probably its defects' levels with them, lie 1.5 eV lower against the channel than on a cation-terminated (001) face, and the barrier for electrons is 1.2 eV in place of 2.8. Measured barriers are nearer the latter."], "members": [{"member": "a dangling bond on As, backed by two Ga and one In, at H120, 1.1 Å into the In₀.₅Ga₀.₅As from interface 2, the lower (110) face of In₀.₅Ga₀.₅As under Al₂O₃", "note": "In HSE06 and r²SCAN the program warned that an end may lie above its minimum, which would make the barrier from it too low. In HSE06 the path from the end has to climb at least 1.22 eV out of a well past the top, which is more than its barrier. So no rate is given that way. In HSE06 the path passes a well of at least 1.22 eV, so it is more than one step, and only one of its tops was climbed. In HSE06 the path dips at least 0.42 eV under its start on that side of the top, so the barrier from that dip is higher. In r²SCAN the path from the end has to climb at least 1.08 eV out of a well past the top, which is more than its barrier. So no rate is given that way. In r²SCAN the path passes a well of at least 1.08 eV, so it is more than one step, and only one of its tops was climbed. In r²SCAN the path dips at least 0.41 eV under its start on that side of the top, so the barrier from that dip is higher.", "HSE06": 0.06, "HISS": 0.01, "r²SCAN": 0.17, "RPBE": 0.33}, {"member": "a dangling bond on Ga, backed by three As, at H110, 1.2 Å into the In₀.₅Ga₀.₅As from interface 1, the upper (110) face of In₀.₅Ga₀.₅As under Al₂O₃", "HSE06": 1.59, "HISS": 1.78, "r²SCAN": 1.69, "RPBE": 1.43}], "agreement": {"margin": 0.05, "all methods": {"on_each_member's_sign": {"agree": 1, "disagree": 0, "too_close_to_tell": 1}, "on_each_pair's_order": {"agree": 1, "disagree": 0}}, "HISS against HSE06": {"on_each_member's_sign": {"agree": 1, "disagree": 0, "too_close_to_tell": 1}, "on_each_pair's_order": {"agree": 1, "disagree": 0}, "mean_difference": 0.07, "mean_absolute_difference_as_percent_of_the_mean_size": 14.5, "mean_absolute_difference_in_changes_between_members_as_percent_of_their_mean_size": 15.7}, "r²SCAN against HSE06": {"on_each_member's_sign": {"agree": 2, "disagree": 0}, "on_each_pair's_order": {"agree": 1, "disagree": 0}, "mean_difference": 0.105, "mean_absolute_difference_as_percent_of_the_mean_size": 12.7, "mean_absolute_difference_in_changes_between_members_as_percent_of_their_mean_size": 0.7}, "RPBE against HSE06": {"on_each_member's_sign": {"agree": 2, "disagree": 0}, "on_each_pair's_order": {"agree": 1, "disagree": 0}, "mean_difference": 0.055, "mean_absolute_difference_as_percent_of_the_mean_size": 26.1, "mean_absolute_difference_in_changes_between_members_as_percent_of_their_mean_size": 28.1}}}, {"quantity": "the top's height over the separated reactants, with the site neutral, any molecule in the gas and any carrier at the band edge of In₀.₅Ga₀.₅As, in eV", "methods_and_checks": ["Plane-wave PAW DFT, with waves that fade out about a cutoff of 510 eV and end at 561, the one k-point (¼, ¼, ¼) and 0.01 eV of Gaussian smearing. A learned potential proposed each route, and r²SCAN and HSE06 each relaxed its ends and its elastic band, unless a member's note says otherwise. The other hybrids are single points on HSE06's path, and the other functionals on r²SCAN's. Each member has its own lowest route, so the partner atoms can differ, as well as what the series changes. A route has a start and an end. Each is this route's own local minimum, with the reactants or the products side by side, and their lowest form can lie well under it. Against 10 measured activation energies of H₂'s reaction with dangling bonds and of the H's loss, with zero-point terms, HSE06 was 0.35 eV off on average (16% of their size). That missed our marks, but beat predicting no change between like cases. The others' mean misses were: HISS 0.36 eV (17%), r²SCAN 0.39 eV (18%). At the Si and Ge of a channel, its barriers counted from H₂ in the gas were on average 0.33 eV too low (21%), and its energies to free an H atom 0.48 eV too high (18%). Some of the measured barriers count from H₂ dissolved in the oxide, which could move that first error by 0.1 eV (6%) either way. Those are all in Si, SiGe, SiC or SiO₂, and no other material's, passivant's or step's energy was checked. On Al₂O₃ on In₀.₅Ga₀.₅As(110): Its faces' As was allowed to bond to the film's metal but not to O, which sets a large dipole. Six As and two Ga atoms there are threefold. In HSE06 the film's bands, and probably its defects' levels with them, lie 1.5 eV lower against the channel than on a cation-terminated (001) face, and the barrier for electrons is 1.2 eV in place of 2.8. Measured barriers are nearer the latter."], "members": [{"member": "a dangling bond on As, backed by two Ga and one In, at H120, 1.1 Å into the In₀.₅Ga₀.₅As from interface 2, the lower (110) face of In₀.₅Ga₀.₅As under Al₂O₃", "note": "In HSE06 and r²SCAN the program warned that an end may lie above its minimum, which would make the barrier from it too low. In HSE06 the path from the end has to climb at least 1.22 eV out of a well past the top, which is more than its barrier. So no rate is given that way. In HSE06 the path passes a well of at least 1.22 eV, so it is more than one step, and only one of its tops was climbed. In HSE06 the path dips at least 0.42 eV under its start on that side of the top, so the barrier from that dip is higher. In r²SCAN the path from the end has to climb at least 1.08 eV out of a well past the top, which is more than its barrier. So no rate is given that way. In r²SCAN the path passes a well of at least 1.08 eV, so it is more than one step, and only one of its tops was climbed. In r²SCAN the path dips at least 0.41 eV under its start on that side of the top, so the barrier from that dip is higher.", "HSE06": 0.91, "HISS": 0.95, "r²SCAN": 0.89, "RPBE": 0.95}, {"member": "a dangling bond on Ga, backed by three As, at H110, 1.2 Å into the In₀.₅Ga₀.₅As from interface 1, the upper (110) face of In₀.₅Ga₀.₅As under Al₂O₃", "HSE06": 2.51, "HISS": 2.83, "r²SCAN": 2.49, "RPBE": 2.16}], "agreement": {"margin": 0.05, "all methods": {"on_each_member's_sign": {"agree": 2, "disagree": 0}, "on_each_pair's_order": {"agree": 1, "disagree": 0}}, "HISS against HSE06": {"on_each_member's_sign": {"agree": 2, "disagree": 0}, "on_each_pair's_order": {"agree": 1, "disagree": 0}, "mean_difference": 0.18, "mean_absolute_difference_as_percent_of_the_mean_size": 10.5, "mean_absolute_difference_in_changes_between_members_as_percent_of_their_mean_size": 17.5}, "r²SCAN against HSE06": {"on_each_member's_sign": {"agree": 2, "disagree": 0}, "on_each_pair's_order": {"agree": 1, "disagree": 0}, "mean_difference": -0.02, "mean_absolute_difference_as_percent_of_the_mean_size": 1.2, "mean_absolute_difference_in_changes_between_members_as_percent_of_their_mean_size": 0.0}, "RPBE against HSE06": {"on_each_member's_sign": {"agree": 2, "disagree": 0}, "on_each_pair's_order": {"agree": 1, "disagree": 0}, "mean_difference": -0.155, "mean_absolute_difference_as_percent_of_the_mean_size": 11.4, "mean_absolute_difference_in_changes_between_members_as_percent_of_their_mean_size": 24.4}}}]}